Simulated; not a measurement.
{"formula": "TiO2", "space_group": "Pbcn", "property": "surface energy and band edges", "of": {"face": "(0 0 1)", "termination": "O, with Ti at 0.83 Å beneath it as cut"}, "method": {"name": "r²SCAN on a slab, with HSE06 for the band edges that are marked so", "program": "dft", "known_error": "In our tests on ten faces, ionisation energies were on average 0.4 eV off in HSE06 and 0.8 in r²SCAN, and up to 1.1 and 1.7 too low (MgO), and seven faces' affinities 0.3 and 0.4 eV off on average, and up to 0.9 and 1.2; the surface energy is untested."}, "notes": ["The band edges are the crystal's own, and leave out the face's states in the gap.", "The cut breaks 16.0 Ti–O (1.95 Å) bonds per nm², for the two new faces together.", "The slab is bare and stoichiometric. A learned potential (PET-OMat) chose its cut and starting positions, from which r²SCAN relaxed it, with its middle held. A reconstruction may have been missed.", "The remaining notes are on the crystal's structure and ground state.", "A real form can lie above another if it is made at high pressure or temperature. DFT can also misrank two forms, as r²SCAN puts rutile above anatase, and hcp Co above bcc.", "In a wide-gap oxide of Ti, V, Nb, Ta, Mo or W, the gap in r²SCAN is typically 0 to 15% below the measured edge of absorption, by our tests."], "values": {"surface_energy_J_per_m2": 1.33, "ionisation_energy_eV": 7.44, "electron_affinity_eV": 4.4, "ionisation_energy_hse06_eV": 8.17, "electron_affinity_hse06_eV": 3.98, "gap_at_face_eV": 2.85, "filled_surface_states_above_valence_top_eV": 0.2, "tensile_surface_stress_averaged_over_directions_N_per_m": 0.4, "outer_atoms_move_out_from_slab_middle_A": {"O": -0.04}}, "measured": ["Measured on TiO2 (phase not stated): electron affinity 4.1 eV.", "Measured on TiO2 (phase not stated): electron affinity 3.9 eV.", "Measured on TiO2 (rutile, P42/mnm): electron affinity 3.9 eV (approximate).", "Measured on TiO2 (P42/mnm): ionisation energy 7.36 eV (single crystal, (001) face, photoelectron spectroscopy).", "Measured on TiO2 (P42/mnm): ionisation energy 7.57 eV (single crystal, (001) face, UPS work function plus XPS valence-band edge).", "Measured on TiO2 (rutile, P42/mnm): mean surface energy 2.2 J/m² (surface enthalpy).", "Measured on TiO2 (rutile, P42/mnm): mean surface energy 2.2 J/m² (calorimetry)."], "structure": {"cell": {"a": 4.545, "b": 5.513, "c": 4.894}, "sites": [["Ti", "4c", 0, 0.1757, 0.25], ["O", "8d", 0.2289, 0.1182, 0.5808]], "relaxed_in": "r²SCAN", "starting_structure": "a measured one from the Crystallography Open Database", "slab": {"atoms": 60, "thickness_A": 24.5, "surface_cell": {"a": 4.55, "b": 5.51, "gamma": 90.0}}}, "ground_state": {"method": "r²SCAN", "program": "dft", "energy_above_hull_meV_per_atom": 8, "magnetic_order": "none"}, "notes_on_the_results": {"notes": ["The remaining notes are on the crystal's structure and ground state.", "The crystal lies 8 meV per atom above another structure of this formula, a measured one (COD 7206075) in space group I4_1/amd."]}, "run_times": {"this_property": ["The learned potential PET-OMat, first guess at the structure, which DFT may not use (12 atoms): 9 s on 4 vCPUs (AMD EPYC).", "The learned potential PET-OMat, screening and relaxations of candidate slabs, 4 runs (at most 128 atoms): from 47 s (1 face) to 9.0 min (14 faces) on 16 vCPUs, summing to 12 min.", "r²SCAN relaxation in a fixed cell, 8 runs (cell with vacuum): from 9 s (24 atoms, 16 k-points, 4 steps) to 21 s (60 atoms, 12 k-points, 10 steps) on 16 vCPUs (AMD EPYC), summing to 1.8 min.", "r²SCAN single point, 10 runs: from 4 s (12 atoms, 5×5×5 k-mesh) to 18 s (36 atoms, 15 k-points, cell with vacuum) on 4 vCPUs, summing to 2.0 min.", "r²SCAN single point, 5 runs (cell with vacuum): from 10 s (36 atoms, 25 k-points) to 16 s (60 atoms, 20 k-points) on 16 vCPUs (AMD EPYC), summing to 64 s.", "r²SCAN single point with band energies, 4 runs (cell with vacuum): from 18 s (36 atoms, 25 k-points, bands at 38 k-points) to 32 s (60 atoms, 20 k-points, bands at 28 k-points) on 16 vCPUs (AMD EPYC), summing to 96 s.", "r²SCAN single point with band energies (12 atoms, 54 k-points, bands at 1 k-point): 4 s on 4 vCPUs (AMD EPYC).", "HSE06 single point with band energies (12 atoms, 54 k-points, bands at 4 k-points): 10 s on 16 vCPUs (AMD EPYC).", "HSE06 single point, 4 runs (cell with vacuum): from 67 s (24 atoms, 9 k-points) to 3.8 min (36 atoms, 6 k-points) on 16 vCPUs (AMD EPYC), summing to 9.8 min.", "Together these used 7.2 vCPU-hours.", "These runs were for 4 cuts of its faces together."]}}